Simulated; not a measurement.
{"formula": "Bi4CoAl7O18", "space_group": "P2", "property": "surface energy and band edges", "of": {"face": "(0 1 0)", "terminations": ["Bi2O (out of Bi4O4), with CoAlO4 at 1.44 Å beneath it as cut", "Bi2O3 (out of Bi4O4), with Al2O4 at 1.45 Å beneath it as cut"]}, "method": {"name": "r²SCAN+U (U = 2.3 eV on Co) on a slab", "program": "dft"}, "notes": ["The cut shares one plane's atoms unevenly between the two sides, and a face that ends in a whole plane can have very different values.", "The cut breaks 9.6 Bi–O (2.15 to 2.38 Å), 3.2 Al–O (1.93 Å) and 3.2 Co–O (1.92 Å) bonds per nm², besides 6.4 Bi–O (2.87 to 2.90 Å) contacts, for the two new faces together.", "The slab's two sides differ, so its energy and stress are their means, and any pair of numbers is in the order of the terminations.", "With a U, the d or f electrons at a face may have several states, and no other was sought.", "The slab is bare and stoichiometric. A learned potential (PET-OMat) chose its cut.", "The values leave out spin–orbit coupling.", "The remaining notes are on the crystal's structure and ground state.", "In a compound of low-spin Fe, Co or Ni without moments, the gap in r²SCAN+U can be too wide as well as too narrow.", "With spin–orbit coupling a gap in r²SCAN+U is usually too narrow, so it needn't be nearer the real one than the gap without."], "caution": "Some of these results are doubtful; see the notes after them.", "structure": {"cell": {"a": 7.73, "b": 5.703, "c": 8.107, "beta": 90.05}, "sites": [["Bi", "2e", 0.1688, 0, 0.6659], ["Bi", "2e", 0.3299, 0.0018, 0.1652], ["Co", "1a", 0, 0.7473, 0], ["Al", "1a", 0, 0.2658, 0], ["Al", "1d", 0.5, 0.2623, 0.5], ["Al", "1d", 0.5, 0.7411, 0.5], ["Al", "2e", 0.1483, 0.501, 0.338], ["Al", "2e", 0.3516, 0.5025, 0.8383], ["O", "1b", 0, 0.5035, 0.5], ["O", "1c", 0.5, 0.5027, 0], ["O", "2e", 0.1259, 0.7523, 0.2069], ["O", "2e", 0.1272, 0.252, 0.2068], ["O", "2e", 0.1379, 0.4982, 0.9126], ["O", "2e", 0.1429, 0.0056, 0.9315], ["O", "2e", 0.3577, 0.0012, 0.4311], ["O", "2e", 0.3624, 0.502, 0.4127], ["O", "2e", 0.372, 0.2526, 0.7063], ["O", "2e", 0.3729, 0.7512, 0.7064]], "relaxed_in": "r²SCAN+U (U = 2.3 eV on Co)", "starting_structure": "a guess, made by putting other elements into another crystal's structure, and relaxing or resizing it with learned potentials", "slab": {"atoms": 90, "thickness_A": 17.1, "surface_cell": {"a": 7.73, "b": 8.11, "gamma": 90.0}}}, "values": {"mean_surface_energy_J_per_m2": null, "ionisation_energy_eV": null, "electron_affinity_eV": null}, "ground_state": {"method": "r²SCAN+U", "program": "dft", "energy_above_hull_meV_per_atom": 7, "magnetic_order": "none"}, "notes_on_the_results": {"notes": ["As cut, the slab has an electric field inside, from a polar cut or from charge that passes between its sides, and it wasn't relaxed. Another termination of this face needn't have one. Such a field tilts a slab's levels, and makes its energy depend on its thickness. So its figures are unreliable, and none is given as a value."], "on_the_method": {"known_error": "None applies, since it gives no value."}}, "run_times": {"this_property": ["The learned potential PET-OMat, first guess at the structure, which DFT may not use (30 atoms): 10 s on 4 vCPUs (AMD EPYC).", "The learned potential PET-OMat, screening and relaxations of candidate slabs, 4 runs (at most 128 atoms): from 3.1 min (1 face) to 22 min (15 faces) on 16 vCPUs, summing to 39 min.", "r²SCAN+U single point, 14 runs: from 11 s (60 atoms, 6 k-points, cell with vacuum) to 5.7 min (90 atoms, 49 k-points, cell with vacuum) on 16 vCPUs, summing to 17 min.", "r²SCAN+U single point, 4 runs (30 atoms): from 27 s (36 k-points) to 39 s (48 k-points) on 4 vCPUs (Intel Xeon), summing to 2.3 min.", "r²SCAN+U relaxation in a fixed cell, 4 runs (cell with vacuum): from 31 s (60 atoms, 9 k-points, 7 steps) to 76 s (60 atoms, 6 k-points, 9 steps) on 16 vCPUs, summing to 3.5 min.", "r²SCAN+U single point with band energies, 2 runs (90 atoms, 12 k-points, bands at 29 k-points, cell with vacuum): 2.4 to 4.4 min each on 16 vCPUs (Intel Xeon).", "r²SCAN+U single point with band energies, 2 runs (30 atoms, bands at 1 k-point): 21 s (24 k-points) and 29 s (36 k-points) on 4 vCPUs (Intel Xeon).", "HSE06 single point with band energies (30 atoms, 36 k-points, bands at 3 k-points): 54 s on 16 vCPUs (Intel Xeon).", "HSE06 single point, 2 runs (60 atoms, 6 k-points, cell with vacuum): 61 s to 3.9 min each on 16 vCPUs.", "Together these used 20 vCPU-hours.", "These runs were for 4 cuts of its faces together."]}}